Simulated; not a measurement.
{"formula": "Dy6CrSi2S14", "space_group": "P1", "property": "refractive index and optical absorption", "method": {"name": "r²SCAN by independent particles, moved to HSE06's gap, without excitons, local fields, phonons or spin–orbit coupling", "program": "our DFT code", "known_error": "We have no test on magnets or with 4f electrons held in the core, and in our tests on 54 other crystals with direct gaps over 1.2 eV, it missed the refractive index measured below the gap by 3% on average."}, "notes": ["HSE06 can open a false gap in a magnetic chalcogenide, pnictide or intermetallic compound of V, Cr, Fe, Co or Ni that is really a metal, or make a real gap far too wide: in one of our tests three times the measured one.", "The onsets share the error of HSE06's gap. In our tests on 44 magnetic insulators of 3d metals, HSE06 missed the measured gap, mostly an edge of absorption, by 0.7 eV on average, and was usually too wide.", "The remaining notes are on the crystal's structure and ground state.", "Dy is calculated as trivalent, with its 4f electrons held in the core, so their moment and levels are left out. Its PAW file is pslibrary's, regenerated with an added f projector that was set by agreement with VASP.", "r²SCAN can choose the wrong magnetic order, or give one to a crystal that really has none."], "caution": "Some of these results are doubtful; see the notes after them.", "values": {"refractive_index_at_long_wavelengths": 2.5, "electronic_permittivity": 6.25, "refractive_index_at_589_nm": 2.62, "refractive_index_at_589_nm_by_polarisation": {"at 44° from c": 2.56, "at 19° from b": 2.61, "at 30° from a": 2.69}, "birefringence_at_long_wavelengths": 0.045, "birefringence_at_589_nm": 0.127, "abbe_number": null, "onset_of_direct_absorption_at_1_per_μm_eV": 1.87, "onset_above_band_gap_eV": 0.15, "onset_of_direct_absorption_at_10_per_μm_eV": 4.31, "direct_absorption_at_589_nm_per_μm": 1.8, "efficiency_of_an_ideal_solar_cell_0.5_μm_thick_by_direct_absorption_percent": 21.6}, "structure": {"cell": {"a": 5.67, "b": 9.745, "c": 9.84, "alpha": 60.59, "beta": 89.61, "gamma": 89.99}, "sites": [["Dy", "1a", 0, 0, 0], ["Dy", "1a", 0.0014, 0.5146, 0.9041], ["Dy", "1a", 0.4952, 0.7447, 0.546], ["Dy", "1a", 0.496, 0.6438, 0.1338], ["Dy", "1a", 0.4985, 0.2271, 0.6424], ["Dy", "1a", 0.9977, 0.1033, 0.4094], ["Cr", "1a", 0.7809, 0.8728, 0.7694], ["Si", "1a", 0.4149, 0.2038, 0.1046], ["Si", "1a", 0.9078, 0.5402, 0.4394], ["S", "1a", 0.0139, 0.1168, 0.6829], ["S", "1a", 0.0161, 0.7848, 0.616], ["S", "1a", 0.0319, 0.7082, 0.032], ["S", "1a", 0.2655, 0.3524, 0.1841], ["S", "1a", 0.2649, 0.9759, 0.2474], ["S", "1a", 0.2684, 0.2868, 0.8782], ["S", "1a", 0.2776, 0.5372, 0.443], ["S", "1a", 0.5298, 0.0356, 0.5125], ["S", "1a", 0.546, 0.962, 0.9243], ["S", "1a", 0.5469, 0.6301, 0.8644], ["S", "1a", 0.7591, 0.4573, 0.6659], ["S", "1a", 0.7603, 0.3936, 0.3573], ["S", "1a", 0.7597, 0.768, 0.2971], ["S", "1a", 0.7845, 0.2068, 0.1027]], "relaxed_in": "r²SCAN", "starting_structure": "a guess, made by putting other elements into another crystal's structure, and relaxing or resizing it with learned potentials"}, "ground_state": {"method": "r²SCAN", "program": "our DFT code", "energy_above_hull_meV_per_atom": 0, "magnetic_order_without_4f_moments": "antiferromagnetic"}, "notes_on_the_results": {"notes": ["Every transition is moved up by 1.18 eV, which makes the least direct gap 1.78 eV, as in HSE06. The band gap in HSE06 is 1.72 eV, and without phonons nothing is absorbed between the two.", "The transition across r²SCAN's least direct gap is forbidden or nearly so: its Kane energy 2|p|²/m is under 0.01 eV. No transition at that point up to 3.0 eV higher has a mean Kane energy of 1 eV.", "Some polarisation reaches 1 per μm at 1.83 eV, and at 2.28 eV all of them do, a spread of 0.45 eV. The first polarisation lies nearly perpendicular to the ab plane and the last at 40° from b, 69° apart.", "Up to 9 eV, the mean ε₂, smoothed by 0.1 eV, has peaks of 0.68 at 2.4 eV and 11 at 6.9 eV.", "Light of 589 nm lies above the direct gap, so the index there is the real part of a complex one, which we haven't tested and which can change fast with the wavelength. The mean index doesn't rise from 656 nm to 486, where it is 2.71 and 2.58, so it has no Abbe number.", "Sunlight (AM1.5G) offers 21.8 mA/cm² above the band gap of 1.72 eV, of which a film 500 nm thick on a mirror, with no reflection at its front, absorbs 16.6 by direct transitions. With only the radiative loss of a perfect absorber with that gap, a film's efficiency would be 21.6%. That is as uncertain as the absorption near the edge.", "The shift exceeds the gap that it corrects, so the strength of the absorption near the edge is uncertain. Where that absorption is strong, the index is uncertain too, even at long wavelengths. In a magnet one shift for all transitions is crude, and those within an ion's own shell, which colour many such crystals, are missing. The 4f electrons of Dy are held in the core, so every transition from or to them is missing, and the real crystal can absorb light below these onsets.", "The remaining notes are on the crystal's structure and ground state.", "The crystal's relaxation began in space group P3 with 23 atoms in the primitive cell, and didn't keep that symmetry.", "Without a U, the gap in r²SCAN of a compound with moments on an open d shell can be several times too narrow."]}, "run_times": {"this_property": ["Our DFT code, HSE06 single point with band energies (46 atoms, 8 k-points, bands at 7 k-points, spin-polarised): 28 min on 32 vCPUs (AMD EPYC).", "Our DFT code, r²SCAN single point with independent-particle optics (46 atoms, 48 k-points, 422 bands, k·p interpolation between the k-points, spin-polarised): 12 min on 16 vCPUs (Intel Xeon).", "Our DFT code, r²SCAN single point with independent-particle optics (46 atoms, 48 k-points, 1 k-point for the optics, 134 empty bands, spin-polarised): 3.1 min on 16 vCPUs (AMD EPYC).", "Together these used 19 vCPU-hours."]}}